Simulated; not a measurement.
{"material": "amorphous Ti₄₀Al₃₅C₂₅", "nominal_atomic_percent": {"Al": 35, "C": 25, "Ti": 40}, "how_its_cells_were_made": "The learned potential PET-MAD-S 1.6 cooled 6 melts of about 100 atoms (starting temperature 3000 to 3300 K) at 82 to 280 K/ps, with its pressure corrected to DFT's, to 45% of their starting temperature, and then to 300 K in a few ps. VASP, in r²SCAN at one k-point, without spin, then relaxed each glass's atoms and volume at 0 K. So fast a quench leaves more disorder than a real glass has, and the composition may really crystallise or unmix.", "cell": "Number 4 of 6. One cell's values scatter about the glass's.", "atoms_in_the_cell": {"Al": 36, "C": 26, "Ti": 41}, "structure": {"method": "A learned potential's quench, relaxed in r²SCAN by VASP.", "cubic_cell_side_angstrom": 11.252, "positions_angstrom": {"Al": [[11.07, 1.8, 6.84], [4.18, 7.73, 6.8], [3.83, 3.12, 5.39], [6.29, 3.36, 7.15], [10.08, 2.97, 11.04], [5.46, 4.93, 4.22], [11.23, 9.64, 2.72], [4.2, 0.99, 9.69], [1.3, 8.39, 4.94], [2.04, 10.87, 4.82], [4.83, 0.75, 5.95], [5.15, 8.02, 10.74], [6.1, 9.42, 6.51], [5.66, 10.3, 4.15], [8.14, 7.41, 6.49], [2.39, 0.73, 7.49], [8.08, 0.59, 3.84], [2.02, 10.67, 10.31], [8.14, 1.42, 6.49], [9.34, 9.34, 10.04], [9.72, 2.84, 4.87], [1.98, 9.17, 7.48], [6.86, 8.78, 8.93], [1.67, 3.6, 6.95], [8.03, 4.79, 11.21], [6.13, 0.57, 2.06], [4.2, 5.13, 7.07], [10.86, 0.14, 11.22], [7.56, 7.49, 11.24], [4.04, 10.6, 0.81], [8.15, 1.63, 0.74], [11.23, 10.71, 8.39], [3.36, 9.02, 3.11], [1.78, 0.28, 1.93], [4.45, 6.54, 2.1], [3.29, 6.46, 4.6]], "C": [[11.12, 3.4, 8.03], [4.31, 0.36, 7.78], [1.94, 3.33, 10.76], [8.41, 5.51, 7.44], [1.44, 6.49, 10.74], [0.73, 7.37, 0.48], [11.17, 6.55, 8.18], [10.9, 2.91, 3.26], [9.44, 8.85, 5.62], [1.37, 4.96, 2.08], [2.52, 2.14, 2.43], [9.8, 0.34, 7.16], [7.23, 4.2, 3.45], [4.43, 4.51, 1.36], [7.86, 10.46, 9.22], [7.98, 8.32, 1.81], [7.55, 2.21, 8.29], [6.12, 1.79, 0.47], [5.36, 4.42, 8.75], [7.82, 6.95, 4.54], [9.52, 10.62, 3.34], [9.81, 4.83, 10.22], [0.32, 6.6, 5.3], [2.49, 5.04, 8.12], [9.9, 5.92, 2.48], [2.43, 8.85, 9.52]], "Ti": [[0.24, 4.81, 3.83], [6.23, 3.47, 1.72], [6.51, 10.94, 10.79], [9.29, 6.55, 9.08], [8.66, 9.96, 7.31], [6.48, 2.49, 4.44], [5.34, 5.27, 10.84], [6.45, 6.08, 8.29], [1.64, 6.46, 6.94], [9.16, 3.8, 2.45], [6.0, 8.91, 1.91], [3.12, 4.09, 2.97], [0.94, 3.02, 1.46], [8.14, 9.09, 3.98], [6.32, 2.76, 9.92], [8.95, 0.92, 9.17], [1.33, 2.16, 4.35], [0.66, 4.94, 9.3], [10.42, 1.05, 2.51], [10.77, 8.14, 6.94], [3.9, 1.01, 3.45], [3.43, 3.63, 9.28], [7.9, 4.99, 5.36], [2.62, 8.25, 0.4], [10.44, 10.7, 5.23], [3.73, 2.46, 0.66], [9.94, 7.14, 4.28], [9.99, 7.81, 1.18], [3.18, 6.71, 9.32], [0.53, 8.0, 9.64], [6.3, 0.36, 8.16], [0.9, 2.01, 9.48], [1.35, 6.99, 2.54], [5.86, 7.53, 4.57], [8.71, 10.25, 1.43], [4.2, 9.67, 8.87], [10.48, 5.15, 6.68], [7.74, 6.3, 2.59], [9.05, 3.74, 8.6], [2.63, 5.12, 0.41], [10.91, 5.47, 0.7]]}}, "density": {"method": "The volume that VASP's r²SCAN gave after the learned potential's quench.", "known_error": "Against 31 measured amorphous metals it was 3% high on average, and its root-mean-square error in a change was 9%.", "g_per_cm3": 3.78}, "resistivity": {"method": "Calculated by the Kubo–Greenwood formula, in r²SCAN without spin, by our plane-wave PAW DFT code, at 500 eV on a shifted 3×3×3 mesh. The formula's delta function is broadened to a half-width of 0.1 eV at 1/e of its height. The conductivity is averaged over the axes. The structure is VASP's relaxed one, with no thermal motion, so the temperature enters only by the Fermi function. Spin–orbit coupling, localisation beyond the cell, and a real sample's impurities, voids and surfaces are left out.", "known_error": "It narrowly missed our bar on 93 measured amorphous metals with under 40% of Mn, Fe and Co. It was about 10% low on average, and the root-mean-square error of the logarithm was 26% (32% among films), against 53% for one constant. By a split made afterwards, the 71 that are based on transition metals give 21% against 28%, with 83% of clearly different pairs in the right order, where our bar is 85%. All ten that measure over 300 µΩ cm came out at 0.4 to 0.7 of that. Only one of the 93 held nitrogen, and none was a boride or phosphide of an early transition metal.", "cautions": ["Some of these results are doubtful; see the notes after them."], "at_300_k_microohm_cm": 205.0, "at_other_broadenings_microohm_cm": {"0.05 eV": 218.0, "0.2 eV": 208.0, "0.4 eV": 206.0}, "notes_on_the_results": {"cautions": ["In this cell, the program found no broadening at which the conductivity is level at 300 K.", "The ten checked alloys that were calculated at over 200 µΩ cm came out at 0.5 to 1.4 of their measured values, and mostly too low."]}}, "density_of_states": {"method": "Our sums over the same levels, in r²SCAN without spin, by our plane-wave PAW DFT code, each broadened by exp(−x²/s²) with s = 0.15 eV, and counting both spins.", "known_error": "It wasn't checked against measurements. A measured Sommerfeld coefficient is larger than the bare one, by the electrons' coupling to vibrations and spins.", "at_the_fermi_level_per_ev_and_atom": 0.5}, "run_times": ["r²SCAN ground state and Kubo–Greenwood sums in our DFT code (103 atoms): 131 s on 16 vCPUs (AMD EPYC)."]}